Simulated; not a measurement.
{"material": "amorphous In₆₆Sn₂₃Hf₁₁ oxide", "family": "amorphous oxide semiconductors", "design": {"base": "In", "second": "Sn", "second_percent": 23, "third": "Hf", "third_percent": 11, "fourth": null, "fourth_percent": 0}, "nominal_atomic_percent": {"Hf": 4.12, "In": 24.72, "O": 62.55, "Sn": 8.61}, "method": "One cell of this glass, which learned potentials quenched from the melt and DFT then relaxed. One cell's values scatter about the glass's. Springs kept the hot anions from pairing. So fast a quench leaves more disorder than a real glass has, and the composition may really crystallise or unmix. VASP then calculated the cells in r²SCAN+rVV10 at one k-point, without spin. A cell counts as relaxed if no force is over 0.15 eV/Å. A learned potential proposes how the ions follow a strain or a field, and directions in which it slides are pinned. That can leave one cell's modulus a fifth too high. The moduli are Voigt's averages, an upper bound. Neighbours are counted within 1.32 times the cation's usual distance to its three nearest anions, and their means are over the cations. The mean bond length averages each kind of bond's median. The formation energy is from the elements' crystals and molecules, whose runs had their own cutoff and k-meshes, with no correction. The electrons' responses are plain r²SCAN's. ε∞ is from our DFT code, by perturbation theory on a 3×3×3 mesh, with the cells as VASP had relaxed them. The ions' part of κ is VASP's, with Born charges from a finite field at one k-point. The spectrum is VASP's, of independent electrons on a 3×3×3 mesh, with the empty bands raised by HSE06's shift. Tauc's line is fitted where α is 30,000 to 200,000 per cm, and no gap is given where it ends well below the cells' lowest transitions. The index is at 633 nm, from our DFT code's ε∞, with that spectrum's dispersion.", "check_against_measurements": {"summary": "Against measurements on dense films and bulk glasses of oxides and oxynitrides, this method's mean error, and its root-mean-square error in a change, were: density 1% low and 5% (45 cases); Young's modulus 18% low and 21% (29 cases); index 1% high and 3% (34 cases); dielectric constant κ 3% low and 37% (76 cases); Tauc gap 13% low and 23% (31 cases, and 1 with no value). Over amorphous materials of all sorts, they were 1% high and 2% for 50 bond lengths, and 1% high and 13% for 53 coordination numbers. No formation energy or thermal conductivity was compared. Those cases had ε∞ from VASP's finite field at one k-point, so the index and κ with our DFT code's ε∞ haven't been compared with measurements.", "properties": {"density": {"bar": "met", "least_change_taken_as_resolved": "12%"}, "Young's modulus": {"bar": "missed, with an error in a change of 21% (23% among films), against a bar of 11% and 64% for predicting no change", "least_change_taken_as_resolved": "26%"}, "refractive index": {"bar": "missed, with an error in a change of 4.1% among films, against a bar of 3.5% and 19% for predicting no change", "least_change_taken_as_resolved": "7%"}, "dielectric constant κ": {"bar": "missed, with an error in a change of 37% (45% among films), against a bar of 15% and 90% for predicting no change", "least_change_taken_as_resolved": "57%"}, "mean bond length": {"bar": "missed, with an error in a change of 2.7% among films, against a bar of 2% and 22% for predicting no change", "least_change_taken_as_resolved": "4%"}, "mean coordination number": {"bar": "missed, with an error in a change of 13% (15% among films), against a bar of 10% and 69% for predicting no change", "least_change_taken_as_resolved": "17%"}}}, "atoms_in_the_cell": {"Hf": 4, "In": 24, "O": 62, "Sn": 9}, "density_g_per_cm3": 7.155, "youngs_modulus_gpa": 125.145, "mean_coordination": 5.838, "mean_bond_length_angstrom": 2.139, "formation_energy_ev_per_atom": -2.019, "static_dielectric_constant": 17.082, "refractive_index": 2.148, "bulk_modulus_gpa": 126.331, "shear_modulus_gpa": 46.875, "electronic_dielectric_constant": 4.397, "hse06_gap_between_levels_at_gamma_ev": 2.629, "failures": [], "structure_from_the_learned_potential": {"cubic_cell_side_angstrom": 10.878, "positions_angstrom": {"Hf": [[2.798, 9.282, 2.454], [5.568, 5.777, 9.089], [9.297, 2.36, 5.234], [1.139, 1.158, 7.785]], "In": [[6.152, 8.056, 4.962], [0.573, 4.939, 6.476], [8.913, 1.724, 2.028], [9.019, 5.338, 3.672], [2.202, 6.111, 9.297], [0.377, 8.732, 7.52], [8.746, 6.827, 6.723], [6.521, 1.574, 9.607], [0.332, 3.598, 10.843], [3.562, 8.825, 8.174], [6.213, 4.84, 5.928], [1.36, 4.548, 3.185], [6.155, 2.797, 3.242], [8.375, 3.982, 8.404], [8.92, 10.018, 4.801], [0.98, 1.241, 2.395], [3.91, 3.417, 0.91], [8.201, 8.082, 1.967], [0.199, 9.265, 0.334], [3.272, 9.874, 5.375], [10.04, 6.596, 9.856], [4.753, 6.078, 2.262], [3.336, 6.58, 5.758], [7.46, 4.634, 0.634]], "O": [[10.135, 4.187, 5.044], [10.737, 6.933, 5.959], [10.694, 3.103, 1.901], [9.912, 0.939, 3.722], [6.24, 0.008, 7.857], [8.195, 3.311, 3.427], [4.93, 1.796, 10.85], [0.033, 6.105, 3.131], [10.813, 9.51, 5.566], [10.224, 0.372, 0.812], [0.066, 2.266, 9.321], [7.827, 6.05, 2.148], [3.893, 4.468, 9.767], [5.75, 4.216, 1.777], [5.828, 6.367, 0.248], [7.197, 9.332, 3.645], [3.019, 4.959, 1.992], [0.883, 5.538, 10.724], [2.356, 8.105, 4.397], [10.666, 1.876, 6.534], [10.814, 10.627, 8.704], [2.152, 5.065, 5.105], [6.947, 1.037, 2.499], [4.686, 0.598, 5.343], [8.179, 2.242, 0.18], [4.214, 2.217, 2.825], [9.421, 8.05, 0.347], [2.196, 10.193, 7.205], [7.697, 3.293, 6.331], [8.274, 1.907, 8.455], [9.323, 8.209, 3.706], [2.166, 2.177, 0.755], [4.595, 9.204, 3.725], [0.845, 8.007, 9.554], [7.621, 6.208, 5.055], [7.82, 0.852, 5.408], [5.371, 2.52, 7.92], [5.036, 6.277, 4.391], [1.597, 2.621, 3.866], [2.173, 7.324, 7.413], [2.755, 1.591, 9.004], [5.307, 3.08, 5.162], [4.528, 8.369, 6.357], [1.922, 10.331, 0.767], [9.198, 4.733, 10.388], [9.222, 8.129, 8.336], [7.952, 10.513, 9.886], [3.831, 7.813, 1.453], [7.105, 5.762, 7.698], [2.399, 0.095, 3.739], [6.255, 8.004, 9.087], [4.498, 5.197, 7.239], [0.84, 8.778, 2.369], [6.527, 9.086, 1.137], [4.19, 10.555, 1.515], [3.948, 7.186, 9.475], [7.672, 8.776, 6.329], [4.189, 9.88, 9.827], [6.603, 4.126, 9.671], [9.884, 5.362, 7.899], [2.661, 2.238, 6.513], [1.789, 4.386, 8.08]], "Sn": [[3.298, 0.629, 10.745], [5.822, 10.347, 2.583], [3.536, 3.341, 8.044], [0.338, 7.882, 4.171], [5.128, 8.313, 10.819], [6.223, 1.48, 6.435], [7.505, 9.352, 8.318], [3.351, 2.03, 4.606], [9.477, 0.96, 9.82]]}}, "structure_relaxed_by_dft": {"cubic_cell_side_angstrom": 10.867, "positions_angstrom": {"Hf": [[2.8, 9.266, 2.458], [5.561, 5.778, 9.074], [9.29, 2.361, 5.219], [1.147, 1.168, 7.776]], "In": [[6.151, 8.044, 4.952], [0.575, 4.92, 6.472], [8.905, 1.733, 2.017], [9.005, 5.345, 3.665], [2.201, 6.097, 9.287], [0.379, 8.724, 7.513], [8.739, 6.821, 6.719], [6.512, 1.586, 9.597], [0.326, 3.594, 10.832], [3.565, 8.814, 8.166], [6.208, 4.837, 5.919], [1.353, 4.544, 3.181], [6.15, 2.803, 3.25], [8.379, 3.966, 8.395], [8.908, 10.007, 4.794], [0.98, 1.234, 2.392], [3.904, 3.417, 0.911], [8.184, 8.082, 1.957], [0.199, 9.255, 0.331], [3.272, 9.864, 5.376], [10.033, 6.588, 9.847], [4.763, 6.07, 2.264], [3.331, 6.571, 5.747], [7.448, 4.643, 0.633]], "O": [[10.117, 4.192, 5.038], [10.729, 6.922, 5.949], [10.671, 3.106, 1.904], [9.901, 0.936, 3.719], [6.216, 10.861, 7.833], [8.189, 3.313, 3.428], [4.923, 1.799, 10.838], [0.033, 6.101, 3.129], [10.8, 9.504, 5.564], [10.21, 0.365, 0.81], [0.064, 2.256, 9.309], [7.8, 6.057, 2.15], [3.893, 4.472, 9.763], [5.748, 4.208, 1.78], [5.829, 6.359, 0.246], [7.183, 9.339, 3.647], [3.028, 4.951, 2.014], [0.883, 5.534, 10.719], [2.356, 8.097, 4.389], [10.671, 1.9, 6.521], [10.803, 10.612, 8.688], [2.158, 5.044, 5.101], [6.947, 1.049, 2.487], [4.69, 0.596, 5.325], [8.176, 2.237, 0.158], [4.217, 2.197, 2.817], [9.413, 8.036, 0.349], [2.188, 10.188, 7.207], [7.685, 3.282, 6.315], [8.263, 1.888, 8.425], [9.303, 8.198, 3.698], [2.157, 2.174, 0.753], [4.588, 9.193, 3.721], [0.853, 8.0, 9.548], [7.609, 6.208, 5.05], [7.816, 0.853, 5.402], [5.367, 2.51, 7.914], [5.032, 6.267, 4.39], [1.594, 2.618, 3.86], [2.17, 7.309, 7.404], [2.759, 1.586, 8.998], [5.279, 3.087, 5.161], [4.533, 8.354, 6.355], [1.926, 10.311, 0.771], [9.191, 4.729, 10.387], [9.212, 8.125, 8.333], [7.928, 10.496, 9.875], [3.832, 7.796, 1.458], [7.099, 5.763, 7.688], [2.392, 0.098, 3.741], [6.25, 7.994, 9.078], [4.491, 5.19, 7.237], [0.834, 8.773, 2.368], [6.509, 9.086, 1.14], [4.18, 10.544, 1.518], [3.945, 7.177, 9.467], [7.664, 8.773, 6.316], [4.191, 9.873, 9.818], [6.599, 4.122, 9.656], [9.88, 5.357, 7.896], [2.664, 2.225, 6.508], [1.78, 4.36, 8.082]], "Sn": [[3.3, 0.627, 10.739], [5.813, 10.354, 2.588], [3.539, 3.333, 8.044], [0.332, 7.877, 4.164], [5.118, 8.304, 10.81], [6.214, 1.474, 6.427], [7.491, 9.341, 8.301], [3.343, 2.024, 4.595], [9.462, 0.944, 9.802]]}}, "run_times": ["r²SCAN response to a field in our DFT code, 4 runs (96 to 99 atoms): 31 to 35 s each on one H100."]}